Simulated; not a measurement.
{"formula": "Ca2(CO3)F2", "space_group": "Pbcn", "property": "electric field gradients and quadrupole couplings", "method": {"name": "r²SCAN", "program": "dft", "known_error": "In our tests on 74 crystals, 83 quadrupole couplings of various elements lay typically 10% from the measured ones, and within 25% four times in five, though small ones can be far off."}, "notes": ["The gradients are for atoms at rest. Vzz is the tensor's principal value of largest size. A coupling is the size of eQVzz/h, for the isotope's tabulated quadrupole moment Q (Stone, IAEA, INDC(NDS)-0833, 2021). A site's number counts its element's sites in the structure's order.", "The remaining notes are on the crystal's structure and ground state.", "The gap in r²SCAN is typically 20 to 30% too narrow, by our tests."], "caution": "Some of these results are doubtful; see the notes after them.", "values": {"sites": {"Ca": {"Vzz_1e21_V_per_m2": -2.36, "asymmetry": 0.43, "isotope": "43Ca", "quadrupole_coupling_size_MHz": 2.33, "highest_NQR_line_MHz": 0.49}, "C": {"Vzz_1e21_V_per_m2": 3.16, "asymmetry": 0.02}, "O1": {"Vzz_1e21_V_per_m2": 11.9, "asymmetry": 0.92, "Vzz_axis": "along b (towards a neighbouring C)", "isotope": "17O", "quadrupole_coupling_size_MHz": 7.37, "highest_NQR_line_MHz": 1.98}, "O2": {"Vzz_1e21_V_per_m2": -11.9, "asymmetry": 0.97, "isotope": "17O", "quadrupole_coupling_size_MHz": 7.35, "highest_NQR_line_MHz": 1.95}, "F": {"Vzz_1e21_V_per_m2": 2.0, "asymmetry": 0.36}}}, "structure": {"cell": {"a": 7.618, "b": 7.537, "c": 6.494}, "sites": [["Ca", "8d", 0.1759, 0.1613, 0.0344], ["C", "4c", 0, 0.5281, 0.25], ["O", "4c", 0, 0.6998, 0.25], ["O", "8d", 0.1329, 0.4446, 0.1785], ["F", "8d", 0.1199, 0.1211, 0.3979]], "relaxed_in": "r²SCAN", "starting_structure": "a measured one from the Crystallography Open Database"}, "ground_state": {"method": "r²SCAN", "program": "dft", "energy_above_hull_meV_per_atom": 10, "magnetic_order": "none"}, "notes_on_the_results": {"notes": ["By Löwdin's projections, O1's p orbital along the axis of Vzz holds 1.43 electrons, and the two across it 1.73 each on average; O2's p orbital along the axis of Vzz holds 1.81 electrons, and the two across it 1.54 each on average. These counts move charge from anions to cations, so they compare only between sites with like neighbours, and to about 0.03 electron. In our tests such counts followed large changes of a gradient, but not always those of about 10%.", "Where the asymmetry is near 1, Vzz's sign and axis say little."]}, "run_times": {"this_property": ["r²SCAN single point with electric field gradients (32 atoms, 120 k-points): 7 s on 16 vCPUs (AMD EPYC).", "r²SCAN single point (32 atoms, 120 k-points): 12 s on 16 vCPUs (AMD EPYC).", "Together these used 5.1 vCPU-minutes."]}}